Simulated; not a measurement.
{"formula": "AgTiF6", "space_group": "P-1", "property": "shifts of the vibrations at Γ with pressure", "method": {"name": "harmonic modes at Γ, from force constants by displacements in r²SCAN, in cells with 2% less and more volume, with the shape and atoms relaxed, in the same magnetic order", "program": "The DFT code, with our own scripts for the modes and their slopes", "known_error": "We haven't tested a magnet's slopes against measurement, but in 14 insulators without moments, half of 62 measured slopes, all under 10 cm⁻¹ per GPa, were met within 0.4."}, "notes": ["A Grüneisen parameter is −d ln ν/d ln V, and a slope is that times the frequency over the bulk modulus, both at zero pressure and 0 K.", "In our tests, two codes' Grüneisen parameters differed by up to 0.15 for lines above 170 cm⁻¹, and mostly by up to 0.4 for those from 90 to 150, and none under 90 was compared. For a line near 90 cm⁻¹ that pressure softens fast, they were −5.9 and −4.4.", "Polar modes are taken at their transverse frequencies.", "The cell's angles change too, so the axes' changes needn't add up to the volume's.", "The remaining notes are on the crystal's structure and ground state.", "r²SCAN can choose the wrong magnetic order, or give one to a crystal that really has none."], "caution": "The crystal's structure or ground state is in some doubt; see the notes after the results.", "structure": {"cell": {"a": 5.07, "b": 5.2, "c": 5.788, "alpha": 93.59, "beta": 116.8, "gamma": 119.23}, "sites": [["Ag", "1a", 0, 0, 0], ["Ti", "1g", 0, 0.5, 0.5], ["F", "2i", 0.1271, 0.3988, 0.2635], ["F", "2i", 0.1506, 0.2946, 0.7118], ["F", "2i", 0.474, 0.8818, 0.7291]], "relaxed_in": "r²SCAN", "starting_structure": "a measured one from the Crystallography Open Database"}, "values": {"highest_mode_slope_cm-1_per_GPa": 0.8, "highest_mode_gruneisen_parameter": 0.02, "least_gruneisen_parameter_of_modes_from_50_cm-1": -0.8, "modes": [{"frequency_cm-1": 91, "symmetry": "Ag", "allowed_in": "Raman", "gruneisen_parameter": 2.5, "slope_cm-1_per_GPa": 12.6, "kinetic_energy_and_motion": "F 100%; turns TiF₆ groups"}, {"frequency_cm-1": 95, "symmetry": "Au", "allowed_in": "infrared", "gruneisen_parameter": -0.8, "slope_cm-1_per_GPa": -4.0, "kinetic_energy_and_motion": "F 81%, Ag 18%; bends TiF₆ groups"}, {"frequency_cm-1": 118, "symmetry": "Ag", "allowed_in": "Raman", "gruneisen_parameter": 2.3, "slope_cm-1_per_GPa": 15.0, "kinetic_energy_and_motion": "F 100%; turns TiF₆ groups"}, {"frequency_cm-1": 131, "symmetry": "Au", "allowed_in": "infrared", "gruneisen_parameter": 0.5, "slope_cm-1_per_GPa": 3.5, "kinetic_energy_and_motion": "Ag 53%, F 38%"}, {"frequency_cm-1": 151, "symmetry": "Au", "allowed_in": "infrared", "gruneisen_parameter": 0.2, "slope_cm-1_per_GPa": 1.8, "kinetic_energy_and_motion": "F 61%, Ag 33%"}, {"frequency_cm-1": 159, "symmetry": "Au", "allowed_in": "infrared", "gruneisen_parameter": 0.7, "slope_cm-1_per_GPa": 6.3, "kinetic_energy_and_motion": "F 95%; bends TiF₆ groups"}, {"frequency_cm-1": 187, "symmetry": "Ag", "allowed_in": "Raman", "gruneisen_parameter": 1.66, "slope_cm-1_per_GPa": 17.2, "kinetic_energy_and_motion": "F 100%; turns TiF₆ groups"}, {"frequency_cm-1": 188, "symmetry": "Au", "allowed_in": "infrared", "gruneisen_parameter": 0.01, "slope_cm-1_per_GPa": 0.1, "kinetic_energy_and_motion": "F 62%, Ag 20%, Ti 17%; bends TiF₆ groups"}, {"frequency_cm-1": 226, "symmetry": "Au", "allowed_in": "infrared", "gruneisen_parameter": 0.45, "slope_cm-1_per_GPa": 5.6, "kinetic_energy_and_motion": "F 75%, Ti 21%; bends TiF₆ groups"}, {"frequency_cm-1": 269, "symmetry": "Ag", "allowed_in": "Raman", "gruneisen_parameter": 0.58, "slope_cm-1_per_GPa": 8.6, "kinetic_energy_and_motion": "F 100%; bends TiF₆ groups"}, {"frequency_cm-1": 270, "symmetry": "Au", "allowed_in": "infrared", "gruneisen_parameter": 0.04, "slope_cm-1_per_GPa": 0.5, "kinetic_energy_and_motion": "F 62%, Ti 35%; bends TiF₆ groups"}, {"frequency_cm-1": 281, "symmetry": "Ag", "allowed_in": "Raman", "gruneisen_parameter": 0.37, "slope_cm-1_per_GPa": 5.8, "kinetic_energy_and_motion": "F 100%; bends TiF₆ groups"}, {"frequency_cm-1": 296, "symmetry": "Ag", "allowed_in": "Raman", "gruneisen_parameter": 0.53, "slope_cm-1_per_GPa": 8.7, "kinetic_energy_and_motion": "F 100%; bends TiF₆ groups"}, {"frequency_cm-1": 351, "symmetry": "Au", "allowed_in": "infrared", "gruneisen_parameter": 0.3, "slope_cm-1_per_GPa": 5.8, "kinetic_energy_and_motion": "F 43%, Ti 33%, Ag 23%; bends TiF₆ groups"}, {"frequency_cm-1": 363, "symmetry": "Au", "allowed_in": "infrared", "gruneisen_parameter": 0.47, "slope_cm-1_per_GPa": 9.4, "kinetic_energy_and_motion": "F 53%, Ti 27%, Ag 20%; bends TiF₆ groups"}, {"frequency_cm-1": 380, "symmetry": "Ag", "allowed_in": "Raman", "gruneisen_parameter": 0.23, "slope_cm-1_per_GPa": 4.8, "kinetic_energy_and_motion": "F 100%; stretches Ti–F antisymmetrically"}, {"frequency_cm-1": 469, "symmetry": "Au", "allowed_in": "infrared", "gruneisen_parameter": 0.18, "slope_cm-1_per_GPa": 4.6, "kinetic_energy_and_motion": "F 72%, Ti 28%; stretches Ti–F antisymmetrically"}, {"frequency_cm-1": 472, "symmetry": "Au", "allowed_in": "infrared", "gruneisen_parameter": 0.25, "slope_cm-1_per_GPa": 6.6, "kinetic_energy_and_motion": "F 75%, Ti 24%; stretches Ti–F antisymmetrically"}, {"frequency_cm-1": 499, "symmetry": "Ag", "allowed_in": "Raman", "gruneisen_parameter": 0.11, "slope_cm-1_per_GPa": 3.0, "kinetic_energy_and_motion": "F 100%; stretches Ti–F antisymmetrically"}, {"frequency_cm-1": 606, "symmetry": "Au", "allowed_in": "infrared", "gruneisen_parameter": 0.05, "slope_cm-1_per_GPa": 1.6, "kinetic_energy_and_motion": "F 54%, Ti 45%; stretches Ti–F antisymmetrically"}, {"frequency_cm-1": 629, "symmetry": "Ag", "allowed_in": "Raman", "gruneisen_parameter": 0.02, "slope_cm-1_per_GPa": 0.8, "kinetic_energy_and_motion": "F 100%; stretches Ti–F symmetrically"}], "bulk_modulus_GPa": 18, "percent_change_of_axes_for_1_percent_of_volume": {"a": 0.37, "b": 0.7, "c": -0.03}}, "ground_state": {"method": "r²SCAN", "program": "dft", "energy_above_hull_meV_per_atom": 0, "magnetic_order": "antiferromagnetic"}, "notes_on_the_results": {"notes": ["A separate calculation of its harmonic spectrum, by frozen waves, found no imaginary mode at its own wavevectors.", "The remaining notes are on the crystal's structure and ground state.", "Without a U, the gap in r²SCAN of a compound with moments on an open d shell can be several times too narrow."]}, "run_times": {"this_property": ["r²SCAN relaxation in a fixed cell, 11 runs (16 atoms, 196 k-points, spin-polarised): from 35 s (4 steps) to 71 s (5 steps) on 16 vCPUs (AMD EPYC), summing to 9.7 min.", "r²SCAN finite-difference Γ-point phonons with their ground state, 3 runs (16 atoms, 108 k-points, spin-polarised): 7.6 to 8.4 min each on 16 vCPUs (AMD EPYC), summing to 24 min.", "Together these used 9.0 vCPU-hours."]}}